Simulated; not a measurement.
{"formula": "Ba3In2O5Se", "space_group": "P4/mmm", "property": "large polarons", "method": {"name": "r²SCAN, by Fröhlich's model and Feynman's solution of it, from the band masses, the Born charges and the vibrations at Γ", "program": "dft", "known_error": "In our tests on six simple semiconductors and halides, the electrons' coupling lay within 20% of the value that follows from measurements in five (listed by Devreese, arXiv:cond-mat/0004497) and was half of it in CuCl (whose measured phonon we took from memory), and holes, edges of d or f bands and compounds of Pb, Bi or Po weren't tested."}, "notes": ["Spin–orbit coupling is left out. Where an edge is made of the levels of In or Se, other than s levels, it can change that carrier's mass severalfold, and the other values change with the mass.", "Masses are in electron masses, at the polar phonons' energy from each band edge, and α is the Fröhlich coupling. The model leaves out short-range forces, which can trap a carrier whatever its α.", "The remaining notes are on the crystal's structure and ground state.", "The gap of an oxide of Zn, Cd, In or tetravalent Sn in r²SCAN is often half the real one."], "caution": "Some of these results are doubtful; see the notes after them.", "structure": {"cell": {"a": 4.224, "c": 11.701}, "sites": [["Ba", "1a", 0, 0, 0], ["Ba", "2g", 0, 0, 0.3453], ["In", "2h", 0.5, 0.5, 0.1772], ["O", "1c", 0.5, 0.5, 0], ["O", "4i", 0, 0.5, 0.2004], ["Se", "1d", 0.5, 0.5, 0.5]], "relaxed_in": "r²SCAN", "starting_structure": "a calculated one, made by putting other elements into a structure from the Materials Project or the Crystallography Open Database and relaxing it with the learned potential PET-OMat"}, "values": {"electron_frohlich_coupling": 1.77, "electron_polaron_binding_meV": 61, "electron_polaron_mass_m_e": 0.31, "hole_frohlich_coupling": 5.52, "hole_polaron_binding_meV": null, "hole_polaron_mass_m_e": null, "mean_longitudinal_polar_phonon_meV": 34}, "ground_state": {"method": "r²SCAN", "program": "dft", "energy_above_hull_meV_per_atom": 0, "magnetic_order": "none"}, "notes_on_the_results": {"notes": ["ε∞ is 4.78 and ε₀ is 32.1, and 1/ε∞ − 1/ε₀, as a mean over directions, is 0.177. The longitudinal polar modes that screen most lie between 10 and 75 meV. One mean stands for them only roughly.", "Electrons, at Γ: the conductivity mass is 0.22, and α uses ⟨√m⟩² = 0.22. Summed over the polar modes, α is 1.77, and with a mean phonon of 34 meV the length √(ħ/2mω) is 22.6 Å. The polaron is bound by 61.2 meV, and its mass is 0.31.", "Holes, at Γ: the conductivity mass is 1.9, and α uses ⟨√m⟩² = 2.1, over 2 bands. Summed over the polar modes, α is 5.52, and with a mean phonon of 33 meV the length √(ħ/2mω) is 7.4 Å. The polaron is bound by 202 meV, and its mass is 230. With the band's anisotropy, the coupling is taken to add to the polaron's mass as α = 10.14 would in a round band. The bands' mixing, which is left out, would make the polaron heavier. By direction and band, the masses run from about 0.35 to 65 or more, so one mass stands for them only roughly. The polaron's binding and mass count as no value, since so strongly coupled a carrier may well trap itself and hop, which a large polaron's model doesn't describe.", "With so narrow a calculated gap, ε∞ and a light band's mass can be far off, and the polarons' values with them."]}, "run_times": {"this_property": ["r²SCAN DFPT Γ-point phonons, permittivity and Born charges with their ground state (11 atoms, 128 k-points, 432-point k-mesh for the density and further k-points of its own for the field's response): 87 s on 16 vCPUs (AMD EPYC).", "r²SCAN DFPT Γ-point phonons with their ground state (11 atoms, 432 k-points): 61 s on 16 vCPUs (AMD EPYC).", "r²SCAN single point with band energies (11 atoms, 128 k-points, bands at 49 k-points): 16 s on 4 vCPUs (AMD EPYC).", "Together these used 41 vCPU-minutes."]}}